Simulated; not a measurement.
{"material": "ZrO2 with Ga on 6.25% of the cation sites and compensating vacancies on 1.56% of the O sites, as a (111) film at +3% biaxial strain", "wanted": "its permittivity, stiffness and piezoelectric constants", "series": ["Fluorite oxides with 2 Ga on cation sites and 1 anion vacancy, in a cell of 32 formula units, as a (111) film at +3% strain: the host changes", "ZrO2 with 2 X on cation sites and 1 anion vacancy, in a cell of 32 formula units, as a (111) film at +3% strain: the element X changes", "ZrO2 with 2 Ga on cation sites and 1 anion vacancy, in a cell of 32 formula units, as a (111) film: the strain changes"], "method": "Plane-wave PAW DFT in our DFT code, at 0 K, in a neutral periodic cell of 32 formula units, Zr30Ga2O63, with a smooth cutoff centred at 570 eV (510 in HSE06). Structures were searched with the learned potential PET-MAD, and relaxed on the forces of r²SCAN+rVV10. The cations are in one fixed quasi-random arrangement. Vacancies and guest anions are on the lowest sites that a search of each stress-free phase found. The search for the tetragonal phase leans against forms in which Hf and Zr lose their eighth bond, so such a form can lie lower. The film is a bulk cell with no surfaces, whose plane is held at this strain from the same composition's stress-free polar phase (positive is tensile). It can stretch and shear out of that plane. The other phases are clamped to that plane, each in the lowest of the orientations that fit it best. One that wasn't found may last in an orientation that fits less well. Values in r²SCAN, PBEsol and LDA are each relaxed again in that functional, on its own lattice. Gaps are between the last filled and the first empty level on four k-points that include Γ, after a search for lower electronic states, and HSE06's are on the r²SCAN+rVV10 structures. Optical permittivities and Born charges are by perturbation theory, on k-points that our DFT code refines. The ions' harmonic response, the stiffness and the Berry phases are by finite differences on the k-point (¼, ¼, ¼).", "definitions": "Permittivities are relative and at fixed strain, stiffnesses are at fixed field, and piezoelectric constants are the proper ones. All are those of one domain, with no part from moving walls, hopping defects or a change of phase. Axes 1, 2 and 3 are x, y and z, which lie along or near each cell's a, b and c. In the polar phase a is the long axis, and c points along the polarisation as counted from the fluorite structure. The tetragonal phase has a cell like the fluorite's, and its fourfold axis is that of its largest shift, which is usually a. d33f is along the normal of the film, with the plane across it clamped. A mean is a third of the trace. Stiffnesses are the slopes of the stress in the strained state, and C13 is that of σ3. The effective polar frequency is that at which one vibration with all the Born charges' strength would give the ions' part of the permittivity. The shifts are means along axis 3, for a field or a strain along it, and linearity is tested only there. Coordinations are Hoppe's effective ones.", "known_errors": ["Mean errors of r²SCAN+rVV10 against measurements at room temperature, with marks that were set beforehand: monoclinic and polar fluorites' static permittivity, 17% on 4 values (mark 25%); bulk yttria-stabilised zirconia's static permittivity, 21% on 4 values (mark 20%) and 44% on 1 change with doping, which misses; doped tetragonal and cubic films' static permittivity, 41% on 6 values (mark 25%), which misses; yttria-stabilised zirconia's optical permittivity, 9% on 1 value (mark 10%).", "For HfO2 and its alloys alone, the sizes were off by these amounts: static permittivity −31 to +145% (8 values).", "For ZrO2 and its alloys alone, the sizes were off by these amounts: static permittivity −11 to +27% (6 values); optical permittivity +9% (1 value).", "Laboratories differ by up to about half on these permittivities. Stiffnesses, piezoelectric constants, strained films and uncompensated vacancies weren't checked against measurements.", "Against denser k-meshes, in one or two doped cells, the semilocal permittivities, stiffnesses and e33 moved by 0.2% at most, and the shears' e by under 2%, but the one k-point splits tetragonal HfO2's two equal principal values by up to 6%.", "In 16 polar cells VASP, along our DFT code's patterns of shifts, differed on average by 2.9% in the ions' part of ε33, 3.7% in e33 and 0.6% in C33.", "In 3 doped hafnias, the standard deviation between two or three quasi-random arrangements was 0 to 2% in the monoclinic phase's mean static permittivity, 1 to 5% in the polar one's, 18 to 39% in the tetragonal one's and 7 to 43% in e33.", "In 5 doped zirconias, the standard deviation between two or three quasi-random arrangements was 0 to 1% in the monoclinic phase's mean static permittivity, 1 to 10% in the polar one's, 2 to 7% in the tetragonal one's and 3 to 32% in e33."], "doubts": ["Some of these results are doubtful; see the notes after them."], "phases": {"polar orthorhombic (Pca2₁)": {"mean_static_permittivity": {"r²SCAN+rVV10": 28.3}, "static_permittivity_normal_to_the_film": {"r²SCAN+rVV10": 27.7}, "static_permittivity_11_22_33": {"r²SCAN+rVV10": [21.4, 29.8, 33.8]}, "mean_optical_permittivity": {"r²SCAN+rVV10": 4.93}, "e33_C_per_m2": {"r²SCAN+rVV10": -1.24}, "e31_C_per_m2": {"r²SCAN+rVV10": -1.86}, "e32_C_per_m2": {"r²SCAN+rVV10": -1.45}, "e15_C_per_m2": {"r²SCAN+rVV10": 0.03}, "e24_C_per_m2": {"r²SCAN+rVV10": 0.85}, "d33f_pm_per_V": {"r²SCAN+rVV10": 2.08}, "C11_C22_C33_GPa": {"r²SCAN+rVV10": [265, 343, 360]}, "C23_C13_C12_GPa": {"r²SCAN+rVV10": [114, 76, 91]}, "C44_C55_C66_GPa": {"r²SCAN+rVV10": [66, 17, 74]}, "gap_eV": {"r²SCAN+rVV10": 3.99, "HSE06": 5.12}, "lattice_constants_A": {"r²SCAN+rVV10": [5.313, 5.123, 5.107]}, "no_value": {"r²SCAN": "It distorted past our own limits for counting it as that phase, or changed its variant. It ended 0.26 Å rms from the pure polar phase, with 3 atoms over 0.7 Å from its sites, and 30% of the way to the monoclinic phase.", "PBEsol": "It distorted past our own limits for counting it as that phase, or changed its variant. It ended 0.26 Å rms from the pure polar phase, with 4 atoms over 0.7 Å from its sites, and 29% of the way to the monoclinic phase.", "LDA": "It distorted past our own limits for counting it as that phase, or changed its variant. It ended 0.26 Å rms from the pure polar phase, with 4 atoms over 0.7 Å from its sites, and 27% of the way to the monoclinic phase."}, "what_explains_them_in_r²SCAN+rVV10": {"angles_deg": [92.3, 92.6, 92.1], "volume_per_cation_site_A3": 34.66, "density_g_per_cm3": 5.815, "by_element": {"Ga": {"coordination": 4.9, "bond_A": 1.965, "bader_charge_e": 2.0, "mean_born_charge_e": 3.5, "shift_against_O_pm_per_MV_per_cm": 0.99, "shift_against_O_pm_per_percent_of_strain": -1.18}, "Zr": {"coordination": 6.4, "bond_A": 2.141, "bader_charge_e": 2.69, "mean_born_charge_e": 5.32, "shift_against_O_pm_per_MV_per_cm": 1.28, "shift_against_O_pm_per_percent_of_strain": -0.88}, "O": {"coordination": 3.2, "bond_A": 2.132, "bader_charge_e": -1.34, "mean_born_charge_e": -2.64}}, "mean_stress_in_the_plane_GPa": 5.0, "anions'_mean_polar_shift_A": 0.181, "vacancies'_and_guest_anions'_sites": [{"what": "anion vacancy", "bonded_sites": ["Ga", "Zr", "Zr"], "nearest_dopant_A": 2.2}], "effective_polar_frequency_per_cm": 275, "ions'_part_of_the_permittivity_33": {"linear": 28.8, "between fields of ±1 MV/cm": 29.0}, "with_the_ions_clamped": {"e33_C_per_m2": 0.45, "C33_GPa": 417}, "ions'_part_of_e33_C_per_m2": {"linear": -1.68, "between strains of ±0.5%": -1.68}}}, "tetragonal (P4₂/nmc)": {"orientation": "It has its fourfold axis at about 55° to the film's normal.", "mean_static_permittivity": {"r²SCAN+rVV10": 42.5, "r²SCAN": 44.0, "PBEsol": 44.7, "LDA": 38.3}, "static_permittivity_normal_to_the_film": {"r²SCAN+rVV10": 29.8, "r²SCAN": 30.7, "PBEsol": 31.1, "LDA": 28.6}, "static_permittivity's_principal_values": {"r²SCAN+rVV10": [19.1, 36.2, 72.2], "r²SCAN": [19.3, 36.4, 76.3], "PBEsol": [20.3, 37.6, 76.2], "LDA": [20.0, 36.4, 58.5]}, "mean_optical_permittivity": {"r²SCAN+rVV10": 4.94, "r²SCAN": 4.91, "PBEsol": 5.39, "LDA": 5.39}, "gap_eV": {"r²SCAN+rVV10": 4.31, "r²SCAN": 4.38, "PBEsol": 3.85, "LDA": 3.82, "HSE06": 5.44}, "lattice_constants_A": {"r²SCAN+rVV10": [5.264, 5.12, 5.127], "r²SCAN": [5.282, 5.129, 5.142], "PBEsol": [5.243, 5.109, 5.118], "LDA": [5.191, 5.074, 5.079]}, "share_of_Hf_and_Zr_with_eight_bonds_of_those_that_vacancies_allow": {"r²SCAN+rVV10": 0.53, "r²SCAN": 0.5, "PBEsol": 0.53, "LDA": 0.57}, "what_explains_them_in_r²SCAN+rVV10": {"angles_deg": [92.1, 92.9, 92.7], "volume_per_cation_site_A3": 34.44, "density_g_per_cm3": 5.853, "by_element": {"Ga": {"coordination": 4.2, "bond_A": 1.907, "bader_charge_e": 1.98, "mean_born_charge_e": 3.3, "shift_against_O_pm_per_MV_per_cm": 0.45}, "Zr": {"coordination": 6.2, "bond_A": 2.139, "bader_charge_e": 2.69, "mean_born_charge_e": 5.33, "shift_against_O_pm_per_MV_per_cm": 1.93}, "O": {"coordination": 3.1, "bond_A": 2.122, "bader_charge_e": -1.34, "mean_born_charge_e": -2.64}}, "mean_stress_in_the_plane_GPa": 4.4, "anions'_mean_tetragonal_shift_along_a_b_c_A": [0.33, 0.01, 0.03], "vacancies'_and_guest_anions'_sites": [{"what": "anion vacancy", "bonded_sites": ["Ga", "Zr", "Zr", "Zr"], "nearest_dopant_A": 2.5}], "effective_polar_frequency_per_cm": 217, "ions'_part_of_the_permittivity_33": {"linear": 42.5, "between fields of ±1 MV/cm": 42.5}}}, "monoclinic (P2₁/c)": {"orientation": "It has its long axis (when stress-free) at about 55° to the film's normal, its twofold axis at about 55° to the film's normal and the normal within its obtuse angle.", "mean_static_permittivity": {"r²SCAN+rVV10": 22.5, "r²SCAN": 22.6, "PBEsol": 23.1, "LDA": 22.1}, "static_permittivity_normal_to_the_film": {"r²SCAN+rVV10": 22.0, "r²SCAN": 21.8, "PBEsol": 22.4, "LDA": 21.8}, "static_permittivity's_principal_values": {"r²SCAN+rVV10": [19.5, 22.0, 26.0], "r²SCAN": [19.1, 22.3, 26.6], "PBEsol": [19.5, 23.1, 26.6], "LDA": [19.4, 21.7, 25.2]}, "mean_optical_permittivity": {"r²SCAN+rVV10": 4.94, "r²SCAN": 4.91, "PBEsol": 5.38, "LDA": 5.37}, "gap_eV": {"r²SCAN+rVV10": 4.15, "r²SCAN": 4.22, "PBEsol": 3.66, "LDA": 3.63, "HSE06": 5.28}, "lattice_constants_A": {"r²SCAN+rVV10": [5.164, 5.327, 4.998], "r²SCAN": [5.188, 5.335, 5.011], "PBEsol": [5.153, 5.321, 4.983], "LDA": [5.101, 5.288, 4.945]}, "what_explains_them_in_r²SCAN+rVV10": {"angles_deg": [91.1, 95.6, 91.4], "volume_per_cation_site_A3": 34.19, "density_g_per_cm3": 5.895, "by_element": {"Ga": {"coordination": 5.1, "bond_A": 1.993, "bader_charge_e": 1.99, "mean_born_charge_e": 3.52, "shift_against_O_pm_per_MV_per_cm": 0.76}, "Zr": {"coordination": 6.6, "bond_A": 2.138, "bader_charge_e": 2.68, "mean_born_charge_e": 5.28, "shift_against_O_pm_per_MV_per_cm": 0.67}, "O": {"coordination": 3.3, "bond_A": 2.127, "bader_charge_e": -1.34, "mean_born_charge_e": -2.63}}, "mean_stress_in_the_plane_GPa": 0.4, "vacancies'_and_guest_anions'_sites": [{"what": "anion vacancy", "bonded_sites": ["Ga", "Zr", "Zr"], "nearest_dopant_A": 2.1}], "effective_polar_frequency_per_cm": 320, "ions'_part_of_the_permittivity_33": {"linear": 18.1, "between fields of ±1 MV/cm": 18.1}}}}, "changes": {"from": "ZrO2 with Ga on 6.25% of the cation sites and compensating vacancies on 1.56% of the O sites, as a (111) film at 0% biaxial strain", "the polar phase's static permittivity normal to the film": {"r²SCAN+rVV10": -2.1, "methods_agree_on_the_sign": "only one method"}, "the polar phase's e33, in C/m²": {"r²SCAN+rVV10": 0.17, "methods_agree_on_the_sign": "only one method"}, "the polar phase's d33 with its plane clamped, in pm/V": {"r²SCAN+rVV10": 5.87, "methods_agree_on_the_sign": "only one method"}, "the tetragonal phase's static permittivity normal to the film, with its fourfold axis at about 55° to the film's normal": {"r²SCAN+rVV10": -11.0, "r²SCAN": -13.9, "PBEsol": -12.4, "LDA": -7.5, "methods_agree_on_the_sign": "yes"}}, "r²SCAN+rVV10_structure_of_the_polar_phase": {"cell_A": [[10.622, -0.164, -0.251], [-0.216, 10.241, -0.251], [-0.216, -0.164, 10.21]], "fractional_positions": {"Ga": "0.9964 0.9893 0.9917; 0.7716 0.5192 0.7375", "Zr": "0.9893 0.9839 0.4960; 0.0144 0.7613 0.7553; 0.0093 0.7501 0.2320; 0.9709 0.4877 0.9936; 0.9910 0.4903 0.5078; 0.0061 0.2327 0.7351; 0.0156 0.2543 0.2515; 0.7705 0.9950 0.7573; 0.7570 0.9885 0.2648; 0.7428 0.7596 0.9962; 0.7364 0.7556 0.5038; 0.7703 0.4958 0.2589; 0.7119 0.2842 0.9848; 0.7440 0.2674 0.5135; 0.4912 0.9915 0.0066; 0.4881 0.9851 0.4985; 0.5177 0.7563 0.7505; 0.5123 0.7418 0.2380; 0.4696 0.4900 0.0038; 0.4929 0.4903 0.5096; 0.5070 0.2371 0.7299; 0.5185 0.2577 0.2533; 0.2703 0.9931 0.7599; 0.2671 0.0023 0.2470; 0.2412 0.7583 0.0094; 0.2342 0.7609 0.4987; 0.2630 0.5129 0.7422; 0.2662 0.4908 0.2611; 0.2214 0.2569 0.0022; 0.2417 0.2603 0.5095", "O": "0.8654 0.8586 0.8709; 0.8913 0.8636 0.6240; 0.8520 0.8596 0.3745; 0.8953 0.8968 0.1188; 0.9334 0.6033 0.8294; 0.8232 0.5975 0.5771; 0.9362 0.5976 0.3385; 0.8341 0.6195 0.1026; 0.8080 0.4096 0.8799; 0.8950 0.3654 0.6320; 0.8657 0.3601 0.3776; 0.8753 0.3474 0.1193; 0.9226 0.1037 0.8618; 0.8441 0.1130 0.6058; 0.9273 0.0965 0.3298; 0.6161 0.8948 0.8757; 0.6421 0.8980 0.6215; 0.6065 0.8867 0.3703; 0.6464 0.8903 0.1217; 0.6828 0.6572 0.8214; 0.5736 0.6623 0.5770; 0.6799 0.6523 0.3275; 0.5753 0.6572 0.0691; 0.5595 0.3595 0.8883; 0.6441 0.3995 0.6389; 0.6181 0.3900 0.3839; 0.6289 0.4063 0.1287; 0.6778 0.1546 0.8251; 0.5870 0.1539 0.5711; 0.6865 0.1549 0.3376; 0.5972 0.1487 0.0928; 0.3643 0.8604 0.8799; 0.3907 0.8644 0.6282; 0.3518 0.8696 0.3783; 0.3978 0.8676 0.1302; 0.4317 0.6019 0.8318; 0.3271 0.6009 0.5747; 0.4360 0.5933 0.3367; 0.3309 0.6081 0.1009; 0.3121 0.3932 0.8921; 0.3906 0.3694 0.6359; 0.3662 0.3594 0.3837; 0.3831 0.3560 0.1317; 0.4318 0.0997 0.8445; 0.3445 0.1123 0.5999; 0.4358 0.1007 0.3344; 0.3258 0.0987 0.0802; 0.1139 0.8981 0.8875; 0.1414 0.8946 0.6277; 0.1009 0.8809 0.3775; 0.1503 0.8747 0.1375; 0.1800 0.6620 0.8330; 0.0811 0.6523 0.5889; 0.1795 0.6524 0.3273; 0.0752 0.6486 0.0717; 0.0646 0.3598 0.8862; 0.1394 0.3857 0.6332; 0.1171 0.3902 0.3835; 0.1323 0.3880 0.1316; 0.1780 0.1518 0.8241; 0.0858 0.1467 0.5723; 0.1824 0.1560 0.3333; 0.0672 0.1380 0.0885"}}, "notes_on_the_results": {"doubts": ["In r²SCAN+rVV10 the polar cell lies 27% of the way from the pure phase to the monoclinic phase, so its piezoelectric constants can be far from an undistorted one's.", "In every method the tetragonal cell has distorted with the cell's own period, and only 50 to 57% of the Hf and Zr that could have eight bonds keep them. That can halve its permittivity."]}, "run_times": ["one phase's search with PET-MAD, and its r²SCAN+rVV10 relaxations in our DFT code, 3 runs (95 atoms): 657 to 851 s each on 4 vCPUs (AMD EPYC).", "one phase's search with PET-MAD, and its r²SCAN+rVV10 relaxations in our DFT code, 3 runs (95 atoms): 830 to 1,547 s each on 8 vCPUs (AMD EPYC).", "one phase's r²SCAN+rVV10 relaxations in our DFT code as a clamped film, with starts and steps from PET-MAD, 3 runs (95 atoms): 233 to 1,368 s each on 8 vCPUs (Intel Xeon).", "r²SCAN+rVV10 relaxations and responses to fields and strains, for 3 phases, in our DFT code (95 atoms): 7,018 s on 16 vCPUs (Intel Xeon).", "the phases relaxed again in r²SCAN, in our DFT code, with steps from PET-MAD (95 atoms): 609 s on 8 vCPUs (Intel Xeon).", "r²SCAN relaxations and responses to fields and strains, for 2 phases, in our DFT code (95 atoms): 1,127 s on 16 vCPUs (Intel Xeon).", "the phases relaxed again in PBEsol, in our DFT code, with steps from PET-MAD (95 atoms): 155 s on 8 vCPUs (AMD EPYC).", "PBEsol relaxations and responses to fields and strains, for 2 phases, in our DFT code (95 atoms): 724 s on 16 vCPUs (Intel Xeon).", "the phases relaxed again in LDA, in our DFT code, with steps from PET-MAD (95 atoms): 126 s on 8 vCPUs (AMD EPYC).", "LDA relaxations and responses to fields and strains, for 2 phases, in our DFT code (95 atoms): 464 s on 16 vCPUs (AMD EPYC).", "HSE06 single points in our DFT code, with a search for lower electronic states (95 atoms): 518 s on 16 vCPUs (AMD EPYC)."]}